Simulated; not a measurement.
{"step": "cyclo[CH(CH(CH3)2)CH2CH2CH(CH3)CH2CH2]* → cyclo[C(CH(CH3)2)CH2CH2CH(CH3)CH2CH2]* + H*", "face": "Ru(10-15)", "about": "Part of a network of reactions for the thermal atomic layer deposition of Ru on itself. The slab was cut from the crystal at rev-vdW-DF2's lattice (a = 2.711, c = 4.276 Å), and is 7.2 Å thick, with its lowest 50% of atoms held. It has narrow (0001) terraces, between steps of both close-packed sorts. In rev-vdW-DF2's tests of this slab with Cl, CO and an adatom, a finer k-mesh than the energies' moved an energy of adsorption by up to 0.01 eV (0.6%), a wider cell (where the site was the same) by 0.01 eV (0.6%), and more held layers by 0.13 eV (7.0%), where the percentages are of those energies' mean size.", "method": "Plane-wave PAW DFT in our DFT code. rev-vdW-DF2 made the structures and vibrations, from starts that learned potentials proposed, and r²SCAN+rVV10, optB88-vdW and RPBE are single points on those structures. optB88-vdW is close kin to rev-vdW-DF2, so their agreement shows little, and RPBE has no dispersion, so it binds large fragments too weakly. A star marks what is adsorbed. Each fragment is alone in its cell on a clean face, where a film that grows is crowded and rough. Energies are electronic, with no zero-point energy unless they say so. The slab is Ru100, with its lowest 50 atoms held, in a cell of 1.69 nm² by 25 Å, with a dipole correction. Its k-mesh is 2×2 shifted for structures and 2×2 shifted for energies, which are extrapolated from a Gaussian smearing of 0.2 eV. Each energy had a search for lower electronic states. rev-vdW-DF2's also tested for a magnet, and the other methods have spin only where it found one. Wavenumbers are with the slab held still, so by the reduced mass the stretch of a bond to one of its atoms is too low, by up to about half where that atom is much the lighter. Reactants and products are each at their lowest found, and apart, from runs that aren't among those timed here. Free molecules and solids were relaxed in rev-vdW-DF2 too, in cells and meshes of their own, and each method has one cutoff for them and the slab. Atoms count as bonded within 1.22 times the sum of their covalent radii plus 0.1 Å, and hollows of different stacking aren't told apart.", "search": "The learned potential PET-MAD began 18 scans and 40 guesses with the bonds half made, and refined the lowest, which it also tried at 24 other places. Another learned potential climbed from 32 copies of the lowest tops. DFT tried 3 of the lowest paths, and a lower one may exist. Moves between sites and conformers are taken to be faster than the step. One calculator jumped between all these structures, which is the likely cause of any warning on its trajectory's energy.", "known_errors": ["Against 15 barriers of small molecules on Ru, Rh, Ir and NiAl, derived from measurements (three are those of functionals that match molecular beams, one of them RPBE), the mean absolute error was 0.41 eV (46% of the mean size) in rev-vdW-DF2, 0.50 (55%) in r²SCAN+rVV10, 0.35 (39%) in optB88-vdW and 0.16 (18%) in RPBE. On average rev-vdW-DF2 put the 7 from the gas 0.56 eV (77%) too low, the 5 splittings on the surface 0.29 eV (31%) too low and the 3 recombinations 0.28 eV (22%) too high. In rev-vdW-DF2, 29 differences between them of over 0.2 eV (0.87 on average) were 58% off, and 86% had the right sign. So rev-vdW-DF2 missed our pass mark (0.2 eV and 25%, with differences under 50% off and 85% right in sign). RPBE met it. Trends between faces are barely tested. No measured case had a halogen, a precursor or a large ligand, or was on Mo or a silicide.", "A random 162 steps were searched again on PET-MAD alone, about three times as hard and from another seed. In rev-vdW-DF2 its top was over 0.1 eV lower (about 14% of a typical barrier) in 24, and that much higher in 11. Only 10 of the lower ones were converged saddles that lead to the products, and those were at most 0.5 eV lower.", "As a test of the program alone, VASP made r²SCAN+rVV10 single points on the same structures for 1099 steps of smaller fragments without spin. Its barriers differed from our DFT code's by a mean 0.004 eV (0.6% of their mean size), and by at most 0.03."], "outcome": "The top is a saddle that was converged on DFT's forces, with a negative curvature along its mode. DFT relaxations from its two sides gave the structures before and after it. Those could stop at 0.05 eV/Å, so either may be a shelf and no true minimum.", "top_above_the_reactants_eV": {"rev-vdW-DF2": 0.69, "r²SCAN+rVV10": 0.71, "optB88-vdW": 0.86, "RPBE": 0.96, "range": "0.27 eV, 34% of their mean size (0.17 eV without RPBE)"}, "top_above_the_free_molecule_eV": {"rev-vdW-DF2": -0.62, "r²SCAN+rVV10": -0.99, "optB88-vdW": -0.55, "RPBE": 1.45, "range": "2.44 eV, 270% of their mean size (0.44 eV without RPBE)", "signs": "differ, but only by RPBE's"}, "reaction_energy_eV": {"rev-vdW-DF2": -0.18, "r²SCAN+rVV10": -0.21, "optB88-vdW": -0.07, "RPBE": 0.16, "range": "0.37 eV, 239% of their mean size (0.14 eV without RPBE)", "signs": "differ, but only by RPBE's"}, "rates": {"about": "By transition-state theory, at kT/h over the highest in free energy of the top and the two sides, with no tunnelling, diffusion or count of equivalent paths. Where two fragments meet, a constant is per site, and is to be multiplied by both coverages. The adsorbate's atoms vibrate harmonically on a rigid slab, with imaginary modes and those under 50 cm⁻¹ raised to that, which understates the entropy of what is loosely bound.", "°C": [200, 300, 400], "forward": {"rev-vdW-DF2_zero_point_change_to_the_top_eV": -0.18, "rev-vdW-DF2_prefactor_over_the_top_at_300_°C_per_s": "2.5e+12", "log10_rate_constant_per_s": {"rev-vdW-DF2": [6.9, 7.9, 8.6], "r²SCAN+rVV10": [6.7, 7.7, 8.5], "optB88-vdW": [5.1, 6.4, 7.4], "RPBE": [4.0, 5.5, 6.6], "range": [2.9, 2.4, 2.0], "range_without_RPBE": [1.8, 1.5, 1.2]}}, "backward": {"rev-vdW-DF2_zero_point_change_to_the_top_eV": 0.03, "rev-vdW-DF2_prefactor_over_the_top_at_300_°C_per_s": "8.4e+12", "log10_rate_constant_per_s": {"rev-vdW-DF2": [3.3, 5.0, 6.2], "r²SCAN+rVV10": [2.7, 4.5, 5.8], "optB88-vdW": [2.6, 4.4, 5.7], "RPBE": [4.0, 5.6, 6.7], "range": [1.4, 1.2, 1.0], "range_without_RPBE": [0.7, 0.6, 0.5]}}, "from_the_gas": {"about": "Of an ideal gas that is trapped at every collision, and then either leaves or takes this step, on 15 sites a nm².", "collisions_per_site_and_s_at_10_Pa": [6800.0, 6200.0, 5700.0], "log10_chance_per_collision": {"rev-vdW-DF2": [0.0, 0.0, 0.0], "r²SCAN+rVV10": [0.0, 0.0, 0.0], "optB88-vdW": [0.0, 0.0, 0.0], "RPBE": [-18.1, -15.7, -14.0], "range": [18.1, 15.7, 14.0], "range_without_RPBE": [0.0, 0.0, 0.0]}}}, "in_rev-vdW-DF2": {"apart": {"cyclo[CH(CH(CH3)2)CH2CH2CH(CH3)CH2CH2]*": "C to 1 Ru; H to 1 Ru", "cyclo[C(CH(CH3)2)CH2CH2CH(CH3)CH2CH2]*": "C to 1 Ru (×2); H to 1 Ru", "H*": "H to 2 Ru"}, "along_the_path": {"before": {"eV_against_the_top_on_the_structures_mesh": -0.35, "parting_C13–H14_Å": 1.12, "bonded": "no bond to the slab"}, "top": {"eV_against_the_top_on_the_structures_mesh": 0.0, "parting_C13–H14_Å": 1.49, "bonded": "H to 1 Ru (×3); C to 1 Ru (×2)"}, "after": {"eV_against_the_top_on_the_structures_mesh": -0.44, "parting_C13–H14_Å": 2.35, "bonded": "H to 1 Ru (×2); C to 1 Ru (×2); H to 2 Ru"}}, "at_the_top": {"bonds_to_the_slab_Å": {"H6–Ru(s)": [1.99], "C13–Ru(s)": [2.28], "H14–Ru(s)": [1.75], "C25–Ru(s)": [2.34], "H27–Ru(s)": [1.81]}, "own_bonds_Å": {"C1–C5": 1.52, "C5–H6": 1.14, "C5–C7": 1.55, "C7–C10": 1.53, "C10–C13": 1.53, "C13–C15": 1.55, "C15–C17": 1.52, "C15–C21": 1.54, "C13–C25": 1.52, "C25–H27": 1.21, "C5–C28": 1.53, "C25–C28": 1.53}, "bader_charge_e": -0.0, "bader_charges_e": {"C1": 0.03, "C5": 0.03, "C7": -0.0, "C10": 0.04, "C13": -0.1, "C15": 0.06, "C17": 0.01, "C21": 0.02, "C25": -0.06, "C28": 0.05}, "work_function_eV": {"clean": 4.87, "with_it": 3.9}, "d_band_centre_of_the_bonded_atoms_when_clean_eV": -1.33, "largest_move_of_a_slab_atom_Å": 0.12, "wavenumbers_cm-1": "861i 39 48 64 83 95 119 132 183 197 208 248 258 260 282 311 362 389 405 428 470 490 570 575 674 726 735 769 858 868 882 885 902 938 956 963 988 1024 1059 1066 1073 1087 1117 1133 1149 1161 1178 1206 1214 1223 1239 1249 1265 1289 1310 1325 1335 1360 1363 1392 1403 1409 1423 1427 1434 1441 1442 1443 1452 1627 1650 1838 2451 2569 2590 2823 2896 2914 2926 2940 2945 2952 2962 2969 2990 2998 3003 3007 3012 3020", "structure_Å": "C1 0.00 0.00 3.56; H2 -0.53 -0.13 4.52; H3 1.00 0.40 3.77; H4 0.12 -0.99 3.10; C5 -0.80 0.92 2.65; H6 -0.13 1.03 1.72; C7 -2.19 0.34 2.30; H8 -2.26 -0.04 1.24; H9 -2.37 -0.58 2.88; C10 -3.35 1.31 2.52; H11 -4.26 0.87 2.08; H12 -3.54 1.40 3.61; C13 -3.13 2.72 1.98; H14 -3.60 2.43 0.60; C15 -4.26 3.71 2.40; H16 -4.20 4.59 1.69; C17 -5.66 3.12 2.26; H18 -5.87 2.39 3.06; H19 -5.77 2.58 1.29; H20 -6.42 3.91 2.29; C21 -4.09 4.26 3.82; H22 -3.17 4.86 3.95; H23 -4.07 3.45 4.56; H24 -4.94 4.91 4.06; C25 -1.74 3.25 2.28; H26 -1.77 4.28 2.65; H27 -0.98 3.41 1.35; C28 -0.91 2.35 3.19; H29 -1.38 2.32 4.19; H30 0.10 2.77 3.32; Ru(s) -0.78 0.66 -0.12; Ru(s) -2.11 3.10 -0.03"}}, "notes": ["Whatever has over nine atoms other than H is in a wider cell than the rest. Each energy is taken against its own cell's clean slab.", "In RPBE the reactant lies above the free molecule at this structure, so that method's rates here mean little.", "No barrier was sought between the gas and its adsorbed state."], "run_times": ["a search for a fragment's poses with the learned potential PET-MAD (130 atoms): 1,491 s on 16 vCPUs (Intel Xeon).", "a search for a step's saddles with the learned potential PET-MAD (130 atoms): 1,783 s on 16 vCPUs (Intel Xeon).", "rev-vdW-DF2 search for a saddle and its ends in our DFT code, with the learned potential PET-MAD choosing the steps, 2 runs (130 atoms): 476 to 5,237 s each on 16 vCPUs (AMD EPYC, Intel Xeon).", "rev-vdW-DF2 relaxation of a slab in our DFT code (100 atoms): 60 s on 16 vCPUs (AMD EPYC).", "rev-vdW-DF2 single point on a slab in our DFT code, with a search for lower electronic states, 3 runs (100 to 130 atoms): 44 to 1,058 s each on 16 vCPUs (AMD EPYC, Intel Xeon).", "r²SCAN+rVV10 single point on a slab in our DFT code, with a search for lower electronic states, 2 runs (100 to 130 atoms): 226 to 515 s each on 16 vCPUs (AMD EPYC, Intel Xeon).", "optB88-vdW single point on a slab in our DFT code, with a search for lower electronic states, 2 runs (100 to 130 atoms): 54 to 92 s each on 16 vCPUs (AMD EPYC).", "RPBE single point on a slab in our DFT code, with a search for lower electronic states, 2 runs (100 to 130 atoms): 59 to 69 s each on 16 vCPUs (AMD EPYC, Intel Xeon).", "searches for saddles and their ends with a learned potential, and not DFT (130 atoms): 32 s on one shared H100.", "rev-vdW-DF2 force constants of an adsorbate by finite differences in our DFT code, 5 runs (130 atoms): 1,400 to 2,048 s each on 16 vCPUs (AMD EPYC, Intel Xeon)."]}